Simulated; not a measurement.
{"formula": "YbRh", "space_group": "Pm-3m", "property": "Raman spectrum", "method": {"name": "harmonic modes at Γ, from force constants by displacements in r²SCAN", "program": "The DFT code, with our own scripts for the modes and their symmetries", "known_error": "In our tests on 8 metals, half of 23 measured Raman lines were met within 2.1%, but three were 13 to 15% off."}, "notes": ["Scattering by magnons is left out.", "The k-points can move a metal's low modes far: in our tests a denser mesh raised one by half in one metal, and made a large imaginary one real in another.", "The values leave out spin–orbit coupling.", "The remaining notes are on the crystal's structure and ground state.", "r²SCAN binds trivalent Yb too weakly, by about 0.6 eV for each Yb atom beyond its usual error, and divalent YbCl₂ by 0.4, in our tests against measurement. It also puts Yb's filled 4f levels too high, which narrows the gap of a compound of divalent Yb or closes it.", "r²SCAN can give a metal moments that are too large, or that the real one lacks, and can choose the wrong order."], "values": {"lines_allowed_by_symmetry": 0, "strongest_line_cm-1": null, "strongest_line_percent_of_area": null, "strongest_line_efficiency_1e-9_per_cm_per_sr": 0, "total_efficiency_1e-9_per_cm_per_sr": 0, "lines": [], "optical_modes_by_where_symmetry_allows_them": {"infrared": "T1u"}}, "structure": {"cell": {"a": 3.361}, "sites": [["Yb", "1a", 0, 0, 0], ["Rh", "1b", 0.5, 0.5, 0.5]], "relaxed_in": "r²SCAN", "starting_structure": "a calculated one from the Materials Project"}, "ground_state": {"method": "r²SCAN", "program": "dft", "energy_above_hull_meV_per_atom": 0, "magnetic_order": "ferromagnetic"}, "notes_on_the_results": {"notes": ["There is no first-order Raman line. Weaker scattering by pairs of phonons isn't calculated.", "A separate calculation of its harmonic spectrum, by frozen waves, found no imaginary mode at its own wavevectors."]}, "run_times": {"this_property": ["r²SCAN finite-difference Γ-point phonons with their ground state (2 atoms, 5,324 k-points, spin-polarised): 65 s on 16 vCPUs (Intel Xeon)."]}}